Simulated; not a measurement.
{"formula": "MgWO4", "space_group": "P2/c", "property": "the optical frequencies, with the atoms that move in each", "method": {"name": "lattice dynamics at Γ, starting from the crystal as relaxed in revPBE", "program": "our DFT code", "run_in": "revPBE", "as_run": ["Our DFT code calculated the vibrations at Γ by perturbation theory in revPBE, for the relaxed crystal."], "in_general": "The harmonic frequencies at the zone centre of the primitive cell are calculated in the ground state's own method and magnetic order, for a metal or an insulator. They leave out the longitudinal shift, anharmonicity and the rest of the zone, so they can't show that a crystal is stable. Against 15 or more crystals' measurements, r²SCAN's and HSE06's highest frequency was typically 2 or 3% off, more if soft. Our DFT code gives the force constants, or VASP the forces on displaced atoms, from which our own scripts take them. The scripts impose the crystal's symmetry and the acoustic sum rule, and find the modes."}, "notes": ["Our DFT code calculated the vibrations at Γ by perturbation theory in revPBE, for the relaxed crystal."], "values": {"lowest_optical_vibration_at_Γ_in_cm⁻¹": 83, "highest_vibration_at_Γ_without_the_longitudinal_shift_in_cm⁻¹": 873}, "structure": {"cell": {"a": 4.778, "b": 5.812, "c": 5, "beta": 90.78}, "sites": [["Mg", "2e", 0, 0.1748, 0.25], ["W", "2f", 0.5, 0.6808, 0.25], ["O", "4g", 0.2445, 0.1268, 0.6013], ["O", "4g", 0.2865, 0.3923, 0.0613]], "relaxed_in": "revPBE", "starting_structure": "a measured one from the Crystallography Open Database"}, "notes_on_the_results": {"notes": ["Optical vibrations at Γ in cm⁻¹, each with the element that has the largest share of its kinetic energy: 83 (88% W), 142 (79% W), 172 (54% W), 174 (70% O), 204 (64% O), 226 (89% Mg), 234 (80% O), 244 (76% Mg), 245 (83% Mg), 259 (73% Mg), 278 (75% O), 281 (87% O), 299 (84% O), 315 (66% Mg), 319 (99% O), 328 (83% O), 331 (54% Mg), 332 (99% O), 356 (76% O), 404 (97% O), 416 (100% O), 428 (96% O), 472 (96% O), 481 (98% O), 514 (99% O), 537 (89% O), 635 (97% O), 645 (95% O), 679 (97% O), 745 (88% O), 768 (91% O), 828 (99% O), 873 (96% O). In a polar crystal these are the transverse frequencies.", "Each element's frequency in cm⁻¹, if one of its atoms moved in every primitive cell, all in step, with the other atoms held, as a root mean square over sites and directions: Mg 265, W 246 and O 497. The root mean square of all the frequencies at Γ, with the three acoustic ones as zero, is 432 cm⁻¹."]}, "run_times": {"this_calculation": ["Our DFT code, revPBE DFPT Γ-point phonons with their ground state (12 atoms, 72 k-points): 78 s on 16 vCPUs (Intel Xeon)."]}}